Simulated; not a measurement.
{"formula": "Sc4C2PH", "space_group": "Cmcm", "property": "band gap", "method": {"name": "HSE06, without phonons or spin–orbit coupling, but for the values that name the coupling", "program": "dft", "known_error": "In our tests on 27 semiconductors to which it gave under 1 eV, HSE06 missed the measured gap by 0.2 eV on average."}, "notes": ["The change that spin–orbit coupling makes to the gap is from HSE06 made self-consistent with it.", "Coordinates of k are in the reciprocal axes of the conventional cell."], "caution": "The crystal's structure or ground state is in some doubt; see the notes after the results.", "structure": {"cell": {"a": 3.451, "b": 11.181, "c": 11.521}, "sites": [["Sc", "4a", 0, 0, 0], ["Sc", "4c", 0, 0.4345, 0.25], ["Sc", "8f", 0, 0.2636, 0.6082], ["C", "8f", 0, 0.3665, 0.0596], ["P", "4c", 0, 0.1111, 0.25], ["H", "4c", 0, 0.8423, 0.25]], "relaxed_in": "r²SCAN", "starting_structure": "a calculated one from the Alexandria database"}, "values": {"band_gap_eV": 0.39, "gap_type": "direct", "valence_top_at": "zone-boundary point k = (0, 1, 0)", "conduction_bottom_at": "zone-boundary point k = (0, 1, 0)", "least_direct_gap_eV": 0.39, "band_gap_with_spin_orbit_eV": 0.39, "least_direct_gap_with_spin_orbit_eV": 0.39}, "ground_state": {"method": "r²SCAN", "program": "dft", "energy_above_hull_meV_per_atom": 0, "band_gap_eV": 0.0, "magnetic_order": "none"}, "notes_on_the_results": {"notes": ["The remaining notes are on the crystal's structure and ground state.", "The ground state's bands, in r²SCAN, touch or overlap only slightly, and that functional can close a real gap."]}, "run_times": {"this_property": ["HSE06 single point with band energies, 7 runs (16 atoms): from 6 s (24 k-points, bands at 3 k-points) to 71 s (96 k-points, bands at 1 k-point) on 16 vCPUs, summing to 4.8 min.", "r²SCAN+SOC single point with band energies (16 atoms, 180 k-points, with a search for the band edges over many further k-points): 40 s on 16 vCPUs (Intel Xeon).", "HSE06+SOC single point (16 atoms, 48 k-points): 3.0 min on 16 vCPUs (Intel Xeon).", "HSE06+SOC single point with band energies (16 atoms, 48 k-points, bands at 4 k-points): 1.9 min on 16 vCPUs (AMD EPYC).", "Together these used 2.7 vCPU-hours."]}}